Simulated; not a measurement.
{"what": "the O 1s XPS line, atom by atom", "series": ["the O 1s line in this stack, by the atom's bonds and depth, with typical atoms of the commonest and the most unlike bondings", "the core lines of amorphous HfO₂ between electrodes, by the electrode", "the O 1s line of O in each bonding at an interface, from that of the amorphous HfO₂ there, by the stack"], "stack": "amorphous HfO₂ between W(110) electrodes", "model": "The clean cell has 236 atoms and an area of 114 Å², with sides of 10.4 and 11.0 Å. It repeats the electrode and the oxide with no vacuum, so it's a shorted capacitor with two interfaces, whose outer planes of metal are 19.4 Å apart. The electrode is 5 atomic planes of bcc W(110). It has r²SCAN's lattice. The oxide has its exact formula, with no further oxygen for the electrode. So thin a glass lies partly in layers along the electrodes. In r²SCAN this glass's bands lie about 0.3 eV lower in its middle than near its faces, which a charged defect feels. The learned potential PET-MAD melted the oxide and cooled it over 19 ps to its bulk's density, with springs that kept the electrode whole and the layers from mixing. r²SCAN took one of 2 such stacks, in which less space charge was frozen than in the lowest, moved oxygen between its faces and its middle to let out a frozen charge, tried 56 local disturbances on it (none of the last round lowered it by over 0.06 eV), and relaxed its atoms and period. It is one model, and a real interface has many structures. A barrier comes from a straight line through the oxide's inner potentials, extended towards the metal, though in a glass they can bend. ", "method": "XPS binding energies by ΔSCF in VASP 6.6.1, with plane waves to 420 eV and PAW potentials, in the meta-GGA r²SCAN, the meta-GGA LAK and the GGA PBEsol, each self-consistent. A binding energy is the total energy with one core electron taken from one atom, less the ground state's, with the atoms held. The valence electrons relax about the hole. The hole is spherical and has no spin, and the other core electrons are frozen, so there are no multiplets, spin–orbit splittings, satellites or widths. The structures were relaxed beforehand in our DFT code's r²SCAN. The runs have the one k-point (¼, ¼, 0), 0.2 eV of Gaussian smearing and no spin. The electron goes to the Fermi level, so the cell stays neutral. The hole's periodic images are removed by this study's own model of a Gaussian charge between grounded plates, with the oxide's calculated optical permittivity. The metal's electrons screen the hole, partly on its own atom, whose gain is counted in the bands within about 1 eV of the Fermi level. Holes are made only in the metal and within about 5.5 Å of it, since in so small a cell a further one and its images can pull the oxide's conduction band down to the Fermi level. The PAW files are Hf_sv_GW, O and W_sv_GW. Where mixing didn't settle, a run went on by direct minimisation, and any error from FEXCP is that first try's.", "known_errors": "Against measurements, this study's HSE06 values (r²SCAN's at metals) were off on average by 0.32 eV (28.4%) in 55 shifts of atoms at interfaces or defects (with the right sign in 50 of the 51 of 0.3 eV or more), 0.33 eV (12.1%) in 16 shifts between layers (with the right sign in 16 of the 16 of 0.3 eV or more) and 0.42 eV (42% of a typical shift of 1 eV) in 38 lines counted from another element's or from a metal's Fermi level. Our marks are 25% with nine right signs in ten for each of the first two groups, and 0.5 eV for the third. By those, the first misses. Without GeO₂'s values, whose miss led us to change Ge's PAW file, the first group was 0.29 eV (26.6%) off, and the first misses. 49 more measured values have no calculated one. A measured peak's assignment to a bonding is itself often inferred, and some were measured on another shell, as Ga's and Ge's 3d. Of the shifts in the first two groups, O's 12 were 0.50 eV (32.1%) off. As a test of the frozen core, HSE06's shifts between gas molecules were set against all-electron ΔSCF in PySCF: O 1s was, on average over 15 shifts, 0.02 eV (1%) off. The oxide's binding energies include this model's interface dipole, and are probably too high: against 18 measurements, such stacks' barriers for electrons in our DFT code's HSE06 were 0.8 eV off on average (25%) with oxidised interfaces and 1.3 eV (42%) with stoichiometric ones, mostly too low. In r²SCAN, in two stacks on Ru, a 4 × 4 mesh of k-points lowered the metal's line by 0.12 to 0.13 eV, which can be most of a metal atom's shift, and six of the oxide's by up to 0.06 eV (6% of a shift of 1 eV). In four stacks, twice the area moved eight of the oxide's lines by −0.07 to +0.12 eV. It raised most those whose hole draws part of an electron into the oxide, as happens where the barrier is low. ", "conventions": "A shift is positive where the binding energy is higher, and counts from a layer's mean line in the clean stack: O 1s from that of the amorphous HfO₂. A mean line is that of the layer's regular inner atoms, with their mean initial state and the mean screening of up to three of them. In the oxide they are those 3 to 5.5 Å from the metal, which screens them more than it would a thick film, and so unevenly that this zero is uncertain by a few tenths of an eV. A shift's initial-state part is that of the core's Kohn–Sham level in the ground state, and its final-state part is the rest, which comes from how the hole is screened. Each binding energy is calculated as a difference from the same line in a gas, and put on an absolute scale by the measured O 1s at 539.9 eV in H₂O (as given in Huang, J. Chem. Theory Comput., 20, 7990, 2024). A shift uses no measured value. Bader charges are our DFT code's, in r²SCAN, without the hole. Atoms keep their numbers in the clean stack. A depth counts from the plane that divides two layers, which an interface's own atoms can lie on either side of.", "mean_lines": [{"line": "O 1s", "layer": "amorphous HfO₂", "inner_atoms": 34, "of_which_a_hole_counts_in_the_mean": 3, "shift_eV": "the zero", "O 1s binding energy from the Fermi level, eV": {"r²SCAN": 530.76, "LAK": 530.71, "PBEsol": 530.87}, "standard_deviation_of_their_initial_state_shifts_in_PBEsol_eV": 0.29, "part of the line that is screening by the other layers, in the continuum model, eV": -0.36}], "atoms_with_a_hole": [{"atom": "O82", "place": "1.2 Å outside the electrode's outer plane at interface 1", "bonds_angstrom": {"Hf146": 2.037, "W69": 2.087, "W73": 2.14, "W68": 2.163}, "bader_charge": -1.33, "O 1s shift, eV": {"r²SCAN": 0.93, "LAK": 0.89, "PBEsol": 1.0}, "parts_of_PBEsol's_shift_eV": {"initial_state": 1.38, "final_state": -0.38}, "O 1s binding energy from the Fermi level, eV": {"r²SCAN": 531.68, "LAK": 531.59, "PBEsol": 531.87}}, {"atom": "O92", "place": "2.2 Å into the amorphous HfO₂ from the electrode's outer plane at interface 1", "bonds_angstrom": {"W72": 1.984, "Hf81": 2.156, "Hf140": 2.218, "Hf216": 2.552}, "bader_charge": -1.29, "O 1s shift, eV": {"r²SCAN": -0.12, "LAK": -0.16, "PBEsol": -0.03}, "parts_of_PBEsol's_shift_eV": {"initial_state": 0.34, "final_state": -0.37}, "O 1s binding energy from the Fermi level, eV": {"r²SCAN": 530.64, "LAK": 530.54, "PBEsol": 530.84}, "its_gain_of_electrons_with_the_hole_in_r²SCAN": -0.02}, {"atom": "O143", "place": "3.6 Å into the amorphous HfO₂ from the electrode's outer plane at interface 1", "bonds_angstrom": {"Hf146": 1.875, "Hf216": 2.034}, "bond_angles_degrees": [114], "bader_charge": -1.24, "O 1s shift, eV": {"r²SCAN": -0.26, "LAK": -0.21, "PBEsol": -0.28}, "parts_of_PBEsol's_shift_eV": {"initial_state": -0.37, "final_state": 0.09}, "O 1s binding energy from the Fermi level, eV": {"r²SCAN": 530.5, "LAK": 530.5, "PBEsol": 530.59}, "its_gain_of_electrons_with_the_hole_in_r²SCAN": 0.0}, {"atom": "O131", "place": "4.1 Å into the amorphous HfO₂ from the electrode's outer plane at interface 1", "bonds_angstrom": {"Hf134": 2.178, "Hf186": 2.201, "Hf107": 2.209, "Hf195": 2.251}, "bader_charge": -1.36, "O 1s shift, eV": {"r²SCAN": 0.16, "LAK": 0.14, "PBEsol": 0.18}, "parts_of_PBEsol's_shift_eV": {"initial_state": 0.02, "final_state": 0.16}, "O 1s binding energy from the Fermi level, eV": {"r²SCAN": 530.92, "LAK": 530.85, "PBEsol": 531.06}, "its_gain_of_electrons_with_the_hole_in_r²SCAN": 0.0}, {"atom": "O138", "place": "3.5 Å into the amorphous HfO₂ from the electrode's outer plane at interface 2", "bonds_angstrom": {"Hf109": 2.036, "Hf142": 2.149, "Hf227": 2.275}, "bond_angles_degrees": [98, 99, 117], "bader_charge": -1.38, "O 1s shift, eV": {"r²SCAN": 0.18, "LAK": 0.17, "PBEsol": 0.17}, "parts_of_PBEsol's_shift_eV": {"initial_state": 0.42, "final_state": -0.25}, "O 1s binding energy from the Fermi level, eV": {"r²SCAN": 530.93, "LAK": 530.87, "PBEsol": 531.04}, "its_gain_of_electrons_with_the_hole_in_r²SCAN": -0.01}, {"atom": "O129", "place": "2.2 Å into the amorphous HfO₂ from the electrode's outer plane at interface 2", "bonds_angstrom": {"Hf201": 1.98, "Hf109": 2.0, "W8": 2.118}, "bond_angles_degrees": [104, 107, 146], "bader_charge": -1.33, "O 1s shift, eV": {"r²SCAN": 0.18, "LAK": 0.11, "PBEsol": 0.25}, "parts_of_PBEsol's_shift_eV": {"initial_state": 0.58, "final_state": -0.33}, "O 1s binding energy from the Fermi level, eV": {"r²SCAN": 530.94, "LAK": 530.82, "PBEsol": 531.12}, "its_gain_of_electrons_with_the_hole_in_r²SCAN": -0.02}, {"atom": "O169", "place": "1.6 Å into the amorphous HfO₂ from the electrode's outer plane at interface 2", "bonds_angstrom": {"Hf201": 2.151, "W11": 2.198, "W15": 2.247, "Hf180": 2.263, "W10": 2.578}, "bader_charge": -1.35, "O 1s shift, eV": {"r²SCAN": 0.54, "LAK": 0.49, "PBEsol": 0.62}, "parts_of_PBEsol's_shift_eV": {"initial_state": 1.33, "final_state": -0.71}, "O 1s binding energy from the Fermi level, eV": {"r²SCAN": 531.3, "LAK": 531.2, "PBEsol": 531.49}, "its_gain_of_electrons_with_the_hole_in_r²SCAN": -0.01}, {"atom": "O163", "place": "1.6 Å into the amorphous HfO₂ from the electrode's outer plane at interface 2", "bonds_angstrom": {"Hf109": 2.032, "Hf227": 2.157, "W2": 2.17, "W13": 2.171}, "bader_charge": -1.3, "O 1s shift, eV": {"r²SCAN": 0.13, "LAK": 0.05, "PBEsol": 0.28}, "parts_of_PBEsol's_shift_eV": {"initial_state": 0.79, "final_state": -0.51}, "O 1s binding energy from the Fermi level, eV": {"r²SCAN": 530.89, "LAK": 530.75, "PBEsol": 531.15}, "its_gain_of_electrons_with_the_hole_in_r²SCAN": -0.06}], "agreement_of_the_functionals_on_those_shifts": {"margin": 0.1, "all methods": {"on_each_atom's_sign": {"agree": 6, "disagree": 0, "too_close_to_tell": 2}, "on_each_pair's_order": {"agree": 21, "disagree": 1, "too_close_to_tell": 6}}, "LAK against r²SCAN": {"on_each_atom's_sign": {"agree": 7, "disagree": 0, "too_close_to_tell": 1}, "on_each_pair's_order": {"agree": 21, "disagree": 0, "too_close_to_tell": 7}, "mean_difference": -0.0325, "mean_absolute_difference_as_percent_of_the_mean_size": 14.4, "mean_absolute_difference_in_changes_between_atoms_as_percent_of_their_mean_size": 11.0}, "PBEsol against r²SCAN": {"on_each_atom's_sign": {"agree": 7, "disagree": 0, "too_close_to_tell": 1}, "on_each_pair's_order": {"agree": 22, "disagree": 0, "too_close_to_tell": 6}, "mean_difference": 0.0562, "mean_absolute_difference_as_percent_of_the_mean_size": 20.4, "mean_absolute_difference_in_changes_between_atoms_as_percent_of_their_mean_size": 15.8}}, "PBEsol's initial-state shifts of all the O atoms, with no hole": [{"layer": "amorphous HfO₂", "bonded_to": "two Hf", "atoms": 5, "mean_eV": -0.43, "range_eV": [-0.67, -0.2]}, {"layer": "amorphous HfO₂", "bonded_to": "three Hf", "atoms": 48, "mean_eV": 0.01, "range_eV": [-0.41, 0.43]}, {"layer": "amorphous HfO₂", "bonded_to": "four Hf", "atoms": 34, "mean_eV": 0.22, "range_eV": [-0.38, 0.65]}, {"layer": "amorphous HfO₂", "bonded_to": "three Hf and one W", "atoms": 7, "mean_eV": 0.4, "range_eV": [0.29, 0.62]}, {"layer": "amorphous HfO₂", "bonded_to": "two Hf and one W", "atoms": 1, "mean_eV": 0.58}, {"layer": "amorphous HfO₂", "bonded_to": "two Hf and two W", "atoms": 6, "mean_eV": 0.68, "range_eV": [0.42, 0.79]}, {"layer": "amorphous HfO₂", "bonded_to": "three W and two Hf", "atoms": 1, "mean_eV": 1.33}, {"layer": "amorphous HfO₂", "bonded_to": "three W and one Hf", "atoms": 2, "mean_eV": 1.26, "range_eV": [1.13, 1.38]}], "median minutes for one hole on 32 CPUs, with each functional starting from the last one's orbitals": {"PBEsol": 16.9, "r²SCAN": 12.3, "LAK": 11.4}, "run_times": ["single points of the ground state in VASP, in PBEsol, then r²SCAN, then LAK (236 atoms): 2,436 s on 32 vCPUs (AMD EPYC).", "single points with a core hole in VASP, in PBEsol, then r²SCAN, then LAK, 8 runs (236 atoms): 2,037 to 3,131 s each on 32 vCPUs (AMD EPYC, Intel Xeon)."]}